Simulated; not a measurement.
{"formula": "U2N3", "space_group": "Ia-3", "property": "a calculation that gave no result", "of": {"calculation": "small strains"}, "method": {"name": "small strains, for the crystal as relaxed in r²SCAN", "program": "The DFT code for the ground state"}, "notes": ["The remaining notes are on the crystal's structure and ground state.", "A partly filled 5f shell has several states in r²SCAN, and a calculation can end in one that is up to 0.1 eV per atom above the lowest, with another gap and another ranking of the magnetic orders. In our tests, r²SCAN's volumes for metals with moments on uranium ran from 4% too small to 7% too large. In our tests against measurement, r²SCAN bound U₂N₃ too strongly, by 0.12 to 0.15 eV per atom, though it had UN's formation energy right.", "DFT can miss strong correlation in the 5f bands of uranium, so the real states at the Fermi level may be quite different.", "r²SCAN can give a metal moments that are too large, or that the real one lacks, and can choose the wrong order."], "caution": "The crystal's structure or ground state is in some doubt; see the notes after the results.", "structure": {"cell": {"a": 10.723}, "sites": [["U", "8a", 0, 0, 0], ["U", "24d", 0.2722, 0, 0.25], ["N", "48e", 0.1026, 0.1337, 0.6302]], "relaxed_in": "r²SCAN", "starting_structure": "a measured one from the Crystallography Open Database"}, "ground_state": {"method": "r²SCAN", "program": "dft", "energy_above_hull_meV_per_atom": 0, "magnetic_order": "ferromagnetic"}, "notes_on_the_results": {"notes": ["A strained cell's electrons did not reach self-consistency.", "The remaining notes are on the crystal's structure and ground state.", "The ground state's moments on uranium are the spins alone, without the orbital moments that spin–orbit coupling brings. The real moments on uranium, and their order, may be quite different, and in many such metals they vanish."]}, "run_times": {"this_calculation": ["r²SCAN relaxation in a fixed cell for the elastic constants, with its SCF unconverged, 4 runs (40 atoms, 8×8×8 k-mesh, spin-polarised): 23 to 46 min each on 32 vCPUs (AMD EPYC), summing to 2.3 h."]}}